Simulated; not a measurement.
{"title": "GeH₃CH₃(g) → GeH₂CH₃* + H*, at an adatom and the nearest rest atom (bare Si and bare Si) on Si(111)-2×2 with adatoms", "sort": "dissociative adsorption", "process": "epitaxy on Si from the vapour, or its doping, pretreatment or contamination", "equation": "GeH₃CH₃(g) → GeH₂CH₃* + H*", "surface": "Si(111)-2×2 with adatoms: one adatom over a second-layer atom (the T4 site) and one rest atom in each 2×2 unit, as a model of the clean face's larger reconstruction. It is clean. The site is an adatom and the nearest rest atom (Si and Si), which are bare. In the equation, * marks a group on the surface.", "molecules": ["methylgermane"], "series": [{"series": "dissociative adsorption, as the reaction changes (crystal: Si; face: (111)-2×2 with adatoms; cover of the other sites: none; at an adatom and the nearest rest atom (bare Si and bare Si))", "what_changes": "the reaction", "here": "GeH₃CH₃(g) → GeH₂CH₃* + H*"}, {"series": "dissociative adsorption, as the face changes (reaction: GeH₃CH₃(g) → GeH₂CH₃* + H*; crystal: Si; cover of the other sites: none)", "what_changes": "the face", "here": "(111)-2×2 with adatoms, at an adatom and the nearest rest atom (bare Si and bare Si)"}, {"series": "dissociative adsorption, as the crystal changes (reaction: GeH₃CH₃(g) → GeH₂CH₃* + H*; face: (111)-2×2 with adatoms; cover of the other sites: none; site: an adatom and the nearest rest atom)", "what_changes": "the crystal", "here": "Si, at an adatom and the nearest rest atom (bare Si and bare Si)"}], "method": {"slab": "The slab has 8 atomic layers, and was built at the bulk's r²SCAN+rVV10 lattice constants. Its lowest two layers are held, as is the underside's ending of H. The top's reconstruction and cover were chosen, and weren't tested against others. For this record DFT relaxed all but the 36 held atoms of the slab's 111 (Si₉₉H₁₂), in a periodic cell of 13.31 by 13.31 Å at 60° (1.54 nm²) that is 30 Å high.", "dft": "Plane-wave PAW DFT in our DFT code, with a cutoff of 510 eV (around which the plane waves fade out), a 2×2 mesh of k-points shifted from Γ by 0.5 and 0.5 of a step, Gaussian smearing of 0.02 eV and a dipole correction. Each gas is one molecule in a box, at the same cutoff. Structures were converged on r²SCAN+rVV10's own forces, to 0.03 eV/Å unless a doubt says otherwise, by our optimiser, in which a learned potential only chooses the next point. Each energy is then a single point with a search for lower electronic states, magnetic ones included. The values in HSE06-D3(BJ), rev-vdW-DF2 and RPBE are such single points on r²SCAN+rVV10's structures, and not those methods' own minima or saddles. RPBE has no dispersion term, so can put a state that dispersion binds, as it does a large adsorbed molecule, far too high.", "search": "Paths were searched with the potential PET-MAD (PET-MAD-S 1.6, learned from r²SCAN without spin), with D3(BJ) added. From 4 choices of reacting atoms it relaxed 108 poses with the bonds half made, tried to climb from 17 of them to saddles, and drove the bonds from 10 other starts, and found 12 paths, repeats included. The choices were of these sorts: GeH₂CH₃ goes to the Si adatom and H to the Si rest atom; GeH₂CH₃ goes to the Si rest atom and H to the Si adatom. 4 of the lowest paths were then tried in DFT. The record gives one that runs downhill from the gas if there is one, and otherwise the lowest, preferring those without side reactions. Each saddle has a negative curvature in DFT, and was followed down on both sides. A lower path, or another reaction altogether, may exist. Any barrier between the gas and the path's start wasn't searched for in DFT.", "zero_point_terms": "They are harmonic, from the vibrations of 19 atoms at and around the reacting bonds, with all the others held. Each is for r²SCAN+rVV10's own states, and needn't suit a method whose value is between others.", "warnings": "The optimiser's points go through the program's interface for dynamics, which can warn of a trajectory's energy whenever the search jumps to an unrelated structure. A real change of electronic state at a given structure shows against its single point, and is then listed as a doubt."}, "known_errors": ["This sort of step missed our check against measurements. Against 3 measured activation energies of hydrides' and HCl's sticking on Si(001) and Ge(001), with zero-point terms added and the lowest of our mechanisms for each, r²SCAN+rVV10 was off by 0.33 eV on average (98% of their mean size), and too low in each. On the same structures the error was 0.26 eV (77%) in HSE06-D3(BJ), 0.21 eV (62%) in rev-vdW-DF2, 0.19 eV (57%) in RPBE. An apparent activation energy of sticking is only a rough measure of the saddle's energy from the gas.", "In 94 random steps of this kind, a second search with two to four times the tries found a path more than 0.1 eV lower, or one with no barrier, in 6, where barriers averaged 1.0 eV. Six slower ones hadn't ended, and neither search can find a mechanism that wasn't among its routes.", "On our structures, mostly of non-metals, VASP's single points repeated 133 of r²SCAN+rVV10's barriers to 0.008 eV on average (1% of their mean size), and 159 reaction energies to 0.012 eV (1%). A finer k-mesh moved such values by under 0.01 eV on average (under 1%), and by 0.17 eV at most.", "Energies are electronic ones, extrapolated to no smearing, with no zero-point, thermal or entropy terms and no spin–orbit coupling. They hold for this slab and coverage, and the slab's size wasn't varied for this case."], "reacting_bonds": {"site_and_mechanism": "GeH₂CH₃ goes to the Si rest atom and H to the Si adatom", "bonds_to_form": ["Ge112–Si3", "H117–Si110"], "bonds_to_break": ["Ge112–H117"], "bonds_free_to_break_or_stay": ["Si110–Si4"]}, "outcome": "One saddle was found on the path.", "values": [{"quantity": "barrier", "definition": "The energy of the saddle less that of the adsorbed complex. The path itself starts 0.04 eV above the latter, and no barrier between those two was calculated.", "eV": {"r²SCAN+rVV10": 0.76, "HSE06-D3(BJ)": 0.77, "rev-vdW-DF2": 0.75, "RPBE": 0.79}, "agreement": "The slab's 3 methods with dispersion span 0.02 eV, or 3% of r²SCAN+rVV10's value.", "zero_point_term_to_add_eV": {"r²SCAN+rVV10": -0.07}}, {"quantity": "saddle's energy from the gas", "definition": "The energy of the saddle less that of the reactants apart. It's negative where the saddle lies below the gas's level.", "eV": {"r²SCAN+rVV10": 0.43, "HSE06-D3(BJ)": 0.3, "rev-vdW-DF2": 0.4, "RPBE": 0.92}, "agreement": "The slab's 3 methods with dispersion agree on the sign, and span 0.13 eV, or 30% of r²SCAN+rVV10's value. RPBE, without dispersion, has the same sign as r²SCAN+rVV10.", "zero_point_term_to_add_eV": {"r²SCAN+rVV10": -0.06}}, {"quantity": "reverse barrier", "definition": "The energy of the saddle less that of the path's end.", "eV": {"r²SCAN+rVV10": 2.56, "HSE06-D3(BJ)": 2.66, "rev-vdW-DF2": 2.31, "RPBE": 2.33}, "agreement": "The slab's 3 methods with dispersion span 0.35 eV, or 14% of r²SCAN+rVV10's value.", "zero_point_term_to_add_eV": {"r²SCAN+rVV10": -0.11}}, {"quantity": "largest rise", "definition": "Each method's own largest rise from one state to a later one, between the reactants and the products, among the states that it calculated. In r²SCAN+rVV10 it's from the adsorbed complex to the saddle.", "eV": {"r²SCAN+rVV10": 0.76, "HSE06-D3(BJ)": 0.77, "rev-vdW-DF2": 0.75, "RPBE": 0.92}, "agreement": "The slab's 3 methods with dispersion span 0.02 eV, or 3% of r²SCAN+rVV10's value.", "zero_point_term_to_add_eV": {"r²SCAN+rVV10": -0.07}}, {"quantity": "adsorption energy", "definition": "The energy of the adsorbed complex less that of the reactants apart. It's negative where the gas binds, before it reacts. Only places near the reacting sites were searched.", "eV": {"r²SCAN+rVV10": -0.33, "HSE06-D3(BJ)": -0.48, "rev-vdW-DF2": -0.35, "RPBE": 0.13}, "agreement": "The slab's 3 methods with dispersion agree on the sign, and span 0.15 eV, or 45% of r²SCAN+rVV10's value. RPBE, without dispersion, has the opposite sign to r²SCAN+rVV10.", "zero_point_term_to_add_eV": {"r²SCAN+rVV10": 0.01}}, {"quantity": "reaction energy", "definition": "The energy of the path's end less that of the reactants apart. It's negative where the step releases energy. The product is the minimum in which this path ends, and may not be the lowest.", "eV": {"r²SCAN+rVV10": -2.13, "HSE06-D3(BJ)": -2.36, "rev-vdW-DF2": -1.92, "RPBE": -1.41}, "agreement": "The slab's 3 methods with dispersion agree on the sign, and span 0.44 eV, or 21% of r²SCAN+rVV10's value. RPBE, without dispersion, has the same sign as r²SCAN+rVV10.", "zero_point_term_to_add_eV": {"r²SCAN+rVV10": 0.05}}], "rate_constants": {"about": "log₁₀ of rates in s⁻¹ over one saddle at one site, by harmonic transition-state theory. Each takes its method's energies, and r²SCAN+rVV10's quantum vibrations of the atoms that the zero-point terms cover, with those under 50 cm⁻¹ raised to that. The spread is that of the methods with dispersion. It isn't the whole error, since tunnelling, other paths, anharmonic motion and the other atoms' entropy are left out. None is given where a barrier is too low for the theory, or from a molecule that the method binds by under 3kT. They haven't been checked against measurements, and aren't rates of growth or etching.", "tables": [{"of": "From the gas over the saddle. It's for a free site and an ideal gas at 1 Torr, and holds while adsorbed molecules mostly desorb again. None is given where they would mostly fill the site.", "rates": [{"celsius": 400, "log10_per_second": {"r²SCAN+rVV10": -1.4, "HSE06-D3(BJ)": -0.4, "rev-vdW-DF2": -1.1, "RPBE": -5.0}, "spread_in_decades": 1.0}, {"celsius": 600, "log10_per_second": {"r²SCAN+rVV10": -0.5, "HSE06-D3(BJ)": 0.3, "rev-vdW-DF2": -0.3, "RPBE": -3.4}, "spread_in_decades": 0.8}, {"celsius": 800, "log10_per_second": {"r²SCAN+rVV10": 0.1, "HSE06-D3(BJ)": 0.7, "rev-vdW-DF2": 0.2, "RPBE": -2.2}, "spread_in_decades": 0.6}, {"celsius": 1000, "log10_per_second": {"r²SCAN+rVV10": 0.5, "HSE06-D3(BJ)": 1.0, "rev-vdW-DF2": 0.6, "RPBE": -1.5}, "spread_in_decades": 0.5}]}, {"of": "From the adsorbed complex over the saddle. The molecule can desorb instead, so this doesn't rank gases by how readily they react.", "rates": [{"celsius": 400, "log10_per_second": {"r²SCAN+rVV10": 6.5, "HSE06-D3(BJ)": 6.4, "rev-vdW-DF2": 6.6, "RPBE": null}, "spread_in_decades": 0.2}, {"celsius": 600, "log10_per_second": {"r²SCAN+rVV10": 7.7, "HSE06-D3(BJ)": 7.6, "rev-vdW-DF2": 7.7, "RPBE": null}, "spread_in_decades": 0.1}, {"celsius": 800, "log10_per_second": {"r²SCAN+rVV10": 8.4, "HSE06-D3(BJ)": 8.4, "rev-vdW-DF2": 8.5, "RPBE": null}, "spread_in_decades": 0.1}, {"celsius": 1000, "log10_per_second": {"r²SCAN+rVV10": null, "HSE06-D3(BJ)": 8.9, "rev-vdW-DF2": 9.0, "RPBE": null}}]}, {"of": "Backwards from the path's end over the saddle.", "rates": [{"celsius": 400, "log10_per_second": {"r²SCAN+rVV10": -5.2, "HSE06-D3(BJ)": -5.9, "rev-vdW-DF2": -3.4, "RPBE": -3.5}, "spread_in_decades": 2.5}, {"celsius": 600, "log10_per_second": {"r²SCAN+rVV10": -0.9, "HSE06-D3(BJ)": -1.5, "rev-vdW-DF2": 0.5, "RPBE": 0.4}, "spread_in_decades": 2.0}, {"celsius": 800, "log10_per_second": {"r²SCAN+rVV10": 1.8, "HSE06-D3(BJ)": 1.3, "rev-vdW-DF2": 2.9, "RPBE": 2.9}, "spread_in_decades": 1.6}, {"celsius": 1000, "log10_per_second": {"r²SCAN+rVV10": 3.7, "HSE06-D3(BJ)": 3.3, "rev-vdW-DF2": 4.6, "RPBE": 4.6}, "spread_in_decades": 1.3}]}]}, "notes": ["HSE06-D3(BJ)'s values are less sure, since the program warned of the saddle (dispersion reference change)."], "states": {"about": "All of these are r²SCAN+rVV10's, unless a key names another method. An atom's number is its place in the cell, and a bonded neighbour is any atom within about 1.3 times the sum of the covalent radii, which at a saddle can be a mere contact. Energies count from the surface before the step, with any arriving gas far away. An imaginary wavenumber is from DFT's curvature along a direction that the optimiser's model gave, so its size is a lower limit. Stiff vibrations are the harmonic ones above 1300 cm⁻¹, of the atoms around the reacting bonds alone. Bader's charges are left out where their basins were doubtful, and on a slab with covalent bonds between like atoms, where their signs can mislead. Löwdin's are on another scale, and are too positive by the electrons that their orbitals miss, as their mean shows. A slab's gap and edges are those of the whole thin slab at its k-points, surface states and underside included, so they aren't the material's own. Those points omit Γ, so they can overstate even the slab's gap, and serve only to compare states. Where a molecule has no bound empty level, its LUMO is a state of its box. The dipole is the whole cell's, and is positive where its positive end is on top.", "in_order": [{"state": "the surface before the step", "is": "a minimum", "lengths_Å": {"Si110–Si4": 2.47}, "bonded_neighbours_Å": {"Si3": "Si15 2.35, Si17 2.35, Si14 2.35", "Si4": "Si16 2.39, Si13 2.40, Si18 2.40, Si110 2.47", "Si110": "Si16 2.40, Si2 2.46, Si4 2.47, Si6 2.47"}, "loewdin_charges_e": {"Si3": -0.18, "Si4": 0.07, "Si110": 0.15, "mean of all atoms": 0.04}, "gap_eV": {"r²SCAN+rVV10": 0.8, "HSE06-D3(BJ)": 1.12}, "band_edges_from_the_vacuum_eV": {"r²SCAN+rVV10": {"highest_filled": -5.12, "lowest_empty": -4.32}, "HSE06-D3(BJ)": {"highest_filled": -5.25, "lowest_empty": -4.12}}, "dipole_e_Å": -0.23}, {"state": "the arriving gas", "is": "a molecule of GeCH₆", "lengths_Å": {"Ge112–H117": 1.53}, "stiff_vibrations_per_cm": [1464, 1466, 2139, 2143, 2143, 3051, 3137, 3138], "bonded_neighbours_Å": {"Ge112": "H118 1.53, H119 1.53, H117 1.53, C113 1.94", "H117": "Ge112 1.53"}, "loewdin_charges_e": {"Ge112": 0.56, "H117": -0.06, "mean of all atoms": 0.04}, "homo_lumo_gap_eV": {"r²SCAN+rVV10": 7.77, "HSE06-D3(BJ)": 7.98}}, {"state": "the adsorbed complex", "is": "a minimum off the path, the lowest that was found with the gas whole, which may lie at another site", "energy_eV": -0.33, "lengths_Å": {"Ge112–H117": 1.53, "H118–Si9": 2.9, "H118–Si7": 3.15}, "stiff_vibrations_per_cm": [1458, 1459, 2079, 2134, 2140, 3034, 3121, 3128], "bonded_neighbours_Å": {"Si7": "Si19 2.39, Si17 2.40, Si21 2.40, Si111 2.47", "Si9": "Si23 2.39, Si20 2.40, Si21 2.40, Si109 2.46", "Ge112": "H119 1.53, H117 1.53, H118 1.54, C113 1.94", "H117": "Ge112 1.53", "H118": "Ge112 1.54"}, "loewdin_charges_e": {"Si7": 0.07, "Si9": 0.07, "Ge112": 0.54, "H117": -0.06, "H118": -0.1, "mean of all atoms": 0.04}, "gap_eV": {"r²SCAN+rVV10": 0.79, "HSE06-D3(BJ)": 1.11}, "dipole_e_Å": -0.13}, {"state": "the path's start", "is": "a minimum", "energy_eV": -0.29, "lengths_Å": {"Ge112–Si3": 4.94, "H117–Si110": 2.15, "Ge112–H117": 1.57, "Si110–Si4": 2.47}}, {"state": "the saddle", "is": "a saddle", "energy_eV": 0.43, "lengths_Å": {"Ge112–Si3": 2.87, "H117–Si110": 1.77, "Ge112–H117": 1.78, "Si110–Si4": 2.85}, "angles_deg": {"H117–Ge112–Si3": 79, "Ge112–H117–Si110": 170, "Si4–Si110–H117": 177}, "imaginary_wavenumber_per_cm": 352, "stiff_vibrations_per_cm": [1440, 1453, 1987, 2083, 3023, 3116, 3127], "bonded_neighbours_Å": {"Si3": "Si17 2.34, Si14 2.34, Si15 2.38, Ge112 2.87", "Si4": "Si16 2.34, Si13 2.41, Si18 2.41, Si110 2.85", "Si110": "H117 1.77, Si2 2.41, Si6 2.42, Si16 2.57, Si4 2.85", "Ge112": "H119 1.53, H118 1.55, H117 1.78, C113 1.96, Si3 2.87", "H117": "Si110 1.77, Ge112 1.78"}, "loewdin_charges_e": {"Si3": -0.08, "Si4": 0.05, "Si110": 0.16, "Ge112": 0.53, "H117": -0.1, "mean of all atoms": 0.04}, "gap_eV": {"r²SCAN+rVV10": 0.64, "HSE06-D3(BJ)": 0.94}, "dipole_e_Å": -0.12}, {"state": "the path's end", "is": "a minimum", "energy_eV": -2.13, "lengths_Å": {"Ge112–Si3": 2.39, "H117–Si110": 1.5, "Ge112–H117": 4.37, "Si110–Si4": 2.45}, "stiff_vibrations_per_cm": [1455, 1457, 2087, 2095, 2121, 3042, 3126, 3129], "bonded_neighbours_Å": {"Si3": "Si17 2.33, Si14 2.34, Si15 2.34, Ge112 2.39", "Si4": "Si16 2.37, Si13 2.42, Si18 2.42, Si110 2.45", "Si110": "H117 1.50, Si2 2.45, Si6 2.45, Si4 2.45, Si16 2.68", "Ge112": "H119 1.53, H118 1.53, C113 1.95, Si3 2.39", "H117": "Si110 1.50"}, "loewdin_charges_e": {"Si3": 0.03, "Si4": 0.02, "Si110": 0.24, "Ge112": 0.42, "H117": -0.05, "mean of all atoms": 0.04}, "gap_eV": {"r²SCAN+rVV10": 0.7, "HSE06-D3(BJ)": 1.01}, "dipole_e_Å": -0.04}]}, "structures": {"about": "Positions in Å of the reacting groups and the atoms that hold them, with the vacuum along +z. The slab is periodic in its plane, so two bonded atoms may be printed a cell apart. The minima and saddles are r²SCAN+rVV10's.", "the path's start": "Si2 8.93 0.12 17.58; Si3 5.55 1.93 18.17; Si4 12.08 1.93 17.57; Si6 8.94 3.74 17.56; Si13 13.23 -0.12 17.07; Si14 6.58 0.13 17.06; Si15 3.47 1.93 17.06; Si16 9.98 1.93 16.42; Si17 6.58 3.72 17.05; Si18 13.24 3.97 17.06; Si110 9.96 1.95 18.85; Ge112 8.58 2.93 21.95; C113 7.69 4.39 21.03; H114 8.43 5.05 20.57; H115 7.03 3.99 20.26; H116 7.10 4.96 21.74; H117 9.57 2.24 20.94; H118 9.42 3.40 23.13; H119 7.61 1.84 22.38", "the saddle": "Si2 8.93 0.10 17.54; Si3 5.69 1.92 17.97; Si4 12.04 1.92 17.62; Si6 8.93 3.74 17.55; Si13 13.24 -0.10 17.10; Si14 6.63 0.04 16.96; Si15 3.47 1.92 17.11; Si16 10.00 1.92 16.47; Si17 6.63 3.80 16.97; Si18 13.24 3.94 17.10; Si110 9.55 1.92 19.00; Ge112 6.47 1.68 20.73; C113 5.02 2.93 21.15; H114 5.35 3.94 20.95; H115 4.15 2.71 20.54; H116 4.77 2.84 22.21; H117 8.05 1.93 19.93; H118 7.35 1.75 22.01; H119 6.07 0.20 20.62", "the path's end": "Si2 9.01 0.18 17.65; Si3 5.55 1.93 17.78; Si4 11.99 1.92 17.65; Si6 9.01 3.67 17.65; Si13 13.20 -0.09 17.09; Si14 6.68 0.03 17.03; Si15 3.35 1.93 17.01; Si16 9.99 1.93 16.39; Si17 6.68 3.82 17.02; Si18 13.20 3.94 17.09; Si110 9.98 1.93 19.07; Ge112 5.60 1.99 20.17; C113 3.83 1.84 20.97; H114 3.20 2.68 20.65; H115 3.36 0.91 20.67; H116 3.92 1.87 22.06; H117 9.96 1.93 20.56; H118 6.25 3.32 20.59; H119 6.51 0.86 20.68"}, "run_times": ["relaxations with the learned potential PET-MAD and D3(BJ) (111 atoms): 31 s on 8 vCPUs (AMD EPYC).", "search for the step's paths with the learned potential PET-MAD and D3(BJ) (119 atoms): 2,696 s on 16 vCPUs (AMD EPYC).", "r²SCAN+rVV10 relaxation in our DFT code, with the learned potential PET-MAD choosing the steps, 6 runs (111 to 119 atoms): 46 to 2,624 s each on 16 vCPUs (AMD EPYC, Intel Xeon).", "r²SCAN+rVV10 single point in our DFT code, with a search for lower electronic states, 9 runs (111 to 119 atoms): 126 to 739 s each on 16 vCPUs (AMD EPYC, Intel Xeon).", "r²SCAN+rVV10 relaxation of a molecule in our DFT code, with the learned potential PET-MAD choosing the steps (8 atoms): 17 s on 8 vCPUs (AMD EPYC).", "r²SCAN+rVV10 single point of a molecule in our DFT code, with a search for lower electronic states (8 atoms): 17 s on 8 vCPUs (AMD EPYC).", "r²SCAN+rVV10 search for saddles and their ends in our DFT code, with the learned potential PET-MAD choosing the steps (119 atoms): 1,620 s on 16 vCPUs (AMD EPYC).", "rev-vdW-DF2 single point of a molecule in our DFT code, with a search for lower electronic states (8 atoms): 20 s on 8 vCPUs (AMD EPYC).", "RPBE single point of a molecule in our DFT code, with a search for lower electronic states (8 atoms): 12 s on 8 vCPUs (AMD EPYC).", "HSE06-D3(BJ) single point of a molecule in our DFT code, with a search for lower electronic states (8 atoms): 24 s on 8 vCPUs (AMD EPYC).", "rev-vdW-DF2 single point in our DFT code, with a search for lower electronic states (111 atoms): 88 s on 16 vCPUs (AMD EPYC).", "RPBE single point in our DFT code, with a search for lower electronic states (111 atoms): 73 s on 16 vCPUs (AMD EPYC).", "HSE06-D3(BJ) single point in our DFT code, with a search for lower electronic states (111 atoms): 20 s on one H200.", "rev-vdW-DF2 single points on 3 structures in our DFT code, with a search for lower electronic states (119 atoms): 489 s on 16 vCPUs (Intel Xeon).", "RPBE single points on 3 structures in our DFT code, with a search for lower electronic states (119 atoms): 284 s on 16 vCPUs (AMD EPYC).", "HSE06-D3(BJ) single points on 3 structures in our DFT code, with a search for lower electronic states (119 atoms): 64 s on one H100.", "r²SCAN+rVV10 force constants by finite differences in our DFT code, 4 runs (111 to 119 atoms): 560 to 3,070 s each on 16 vCPUs (AMD EPYC, Intel Xeon).", "r²SCAN+rVV10 force constants by finite differences in our DFT code (8 atoms): 147 s on 8 vCPUs (AMD EPYC)."]}